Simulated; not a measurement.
{"formula": "EuI2·2H2O", "space_group": "C2/c", "property": "band gap", "method": {"name": "HSE06, without phonons or spin–orbit coupling, but for the values that name the coupling", "program": "our DFT code", "known_error": "In our tests on three rock-salt chalcogenides of divalent europium, HSE06's gap was 1 to 1.5 eV narrower than the measured one, and we have no test on its other compounds."}, "notes": ["The least direct gap is taken within one spin.", "With divalent europium this gap depends on the code: VASP's is usually about 0.3 eV narrower than our DFT code's.", "That is with the moments along c, and is only an estimate, since a magnet's band edges may be other states in the two methods.", "Coordinates of k are in the reciprocal axes of the conventional cell.", "The remaining notes are on the crystal's structure and ground state.", "r²SCAN can make the volume of a compound of divalent Eu 5% too small.", "r²SCAN puts europium's filled 4f states too high, so the real gap may be much wider than r²SCAN's.", "r²SCAN can choose the wrong magnetic order, or give one to a crystal that really has none."], "caution": "The crystal's structure or ground state is in some doubt; see the notes after the results.", "values": {"band_gap_eV": 3.54, "gap_type": "indirect", "valence_top_at": "zone-boundary point k = (1, 0, 0)", "conduction_bottom_at": "Γ", "least_direct_gap_eV": 3.58, "least_direct_gap_at": "Γ", "band_gap_with_spin_orbit_eV": 3.27}, "structure": {"cell": {"a": 10.207, "b": 7.496, "c": 8.435, "beta": 96.83}, "sites": [["Eu", "4e", 0, 0.0957, 0.25], ["O", "8f", 0.0146, 0.1918, 0.9452], ["H", "8f", 0.0658, 0.2592, 0.5869], ["H", "8f", 0.0852, 0.2772, 0.9309], ["I", "8f", 0.1994, 0.4566, 0.3162]], "relaxed_in": "r²SCAN", "starting_structure": "a guess, made by putting other elements into another crystal's structure, and relaxing or resizing it with learned potentials"}, "ground_state": {"method": "r²SCAN", "program": "our DFT code", "energy_above_hull_meV_per_atom": 0, "band_gap_eV": 1.54, "band_gap_with_spin_orbit_eV": 1.27, "magnetic_order": "ferromagnetic", "kind_of_order_is_decided_in_this_method": false}, "notes_on_the_results": {"notes": ["Both edges belong to the majority spin.", "The gap with spin–orbit coupling is HSE06's, less the 0.27 eV that the coupling takes from the gap in r²SCAN on this structure.", "The remaining notes are on the crystal's structure and ground state.", "The magnetic order is undecided, since the lowest states are too close to rank with confidence.", "The gap depends on the order: in r²SCAN and on the same k-points, another state, with opposed spins and no net moment, has a gap that is 0.11 eV wider."]}, "run_times": {"this_property": ["Our DFT code, HSE06 single point with band energies (18 atoms, 30 k-points, bands at 5 k-points, spin-polarised): 22 s on 16 vCPUs (AMD EPYC)."]}}